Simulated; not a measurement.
{"formula": "Pd2InGa2", "space_group": "P-3m1", "property": "orbital make-up of the electronic states", "method": {"name": "r²SCAN, with Löwdin's projections of the states", "program": "our DFT code", "known_error": "In our tests on 61 crystals, our DFT code and VASP agreed within 0.05 eV on a centre and 1 point on a share nine times in ten, but another choice of orbitals often changes a share by 10 to 60% of itself, and typically moves a centre by 0.1 eV, or by 0.3 for an early metal's d and 0.7 for a metal's p."}, "notes": ["Our DFT code projects the states on free atoms' orbitals, made orthogonal by Löwdin's method, and our own script averages over energy, so counts and shares are approximate.", "A shell's centre is the mean energy of the middle 80% of its filled states, over all its element's atoms, and its marks are the means around their 10% and 90% points. Its count includes its share of the bonds, so a formally empty shell has one too.", "Energies are from the Fermi level, and states are counted down to −12 eV, or −17 for In 5s, In 5p, Ga 4s and Ga 4p. A shell may have gaps between its marks, so its centre is a mean and needn't be a level. Weight in a distant band can pull a mark far out, and the centre too.", "Densities of states are of both spins, and are converged to about 5%, except beside narrow peaks and in dips. Those at the Fermi level are averaged over about 0.1 eV, so beside a steep edge they take in its tail.", "The rest of the states lies in shells that aren't named, such as most elements' outer s, or in no orbital, as between the atoms. Most metals' empty p shells aren't projected on, so their neighbours' counts and shares take in part of that weight.", "These states are calculated without spin–orbit coupling, which would split In 5p."], "values": {"filled_shells": {"Pd 4d": {"electrons_per_atom": 9.3, "centre_eV": -3.64, "lower_mark_eV": -5.4, "upper_mark_eV": -2.2}, "In 5s": {"electrons_per_atom": 1.0, "centre_eV": -6.27, "lower_mark_eV": -8.9, "upper_mark_eV": -1.5}, "In 5p": {"electrons_per_atom": 1.9, "centre_eV": -3.93, "lower_mark_eV": -8.1, "upper_mark_eV": -0.7}, "Ga 4s": {"electrons_per_atom": 1.1, "centre_eV": -6.45, "lower_mark_eV": -9.0, "upper_mark_eV": -1.4}, "Ga 4p": {"electrons_per_atom": 2.0, "centre_eV": -3.47, "lower_mark_eV": -7.6, "upper_mark_eV": -0.6}}, "states_at_the_fermi_level_per_eV_per_atom": 0.28, "mean_states_per_eV_per_atom_in_ranges_from_the_fermi_level": {"−1.5 to 0 eV": 0.39, "−0.3 to 0 eV": 0.28, "0 to 0.3 eV": 0.25, "0 to 1.5 eV": 0.25}, "shares_at_the_fermi_level_percent": {"Ga 4p": 34, "Pd 4d": 25, "In 5p": 18, "Ga 4s": 13, "In 5s": 5, "the rest": 5}, "states_at_the_fermi_level_per_eV_per_atom_of_its_element": {"Pd 4d": 0.17, "In 5s": 0.076, "In 5p": 0.25, "Ga 4s": 0.088, "Ga 4p": 0.23}}, "structure": {"cell": {"a": 4.48, "c": 5.113}, "sites": [["Pd", "2d", "1/3", "2/3", 0.1549], ["In", "1a", 0, 0, 0], ["Ga", "2d", "1/3", "2/3", 0.642]], "relaxed_in": "r²SCAN", "starting_structure": "a calculated one from the Alexandria database"}, "ground_state": {"method": "r²SCAN", "program": "our DFT code", "energy_above_hull_meV_per_atom": 54, "magnetic_order": "none"}, "notes_on_the_results": {"notes": ["Within 1.5 eV of the Fermi level the density of states, per eV and atom and averaged over about 0.1 eV, is highest (0.49) at the lower end of that range. Within 1.5 eV of the Fermi level it is lowest (0.19) at +0.85 eV."]}, "run_times": {"this_property": ["Our DFT code, r²SCAN single point with density of states (5 atoms, 567 k-points, 3,757-point k-mesh for the density of states): 26 s on 4 vCPUs (AMD EPYC)."]}}